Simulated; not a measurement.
{"formula": "Dy2S3", "space_group": "Pnma", "property": "lattice thermal conductivity", "of": {"temperature_K": 300}, "method": {"name": "the phonons' Boltzmann equation with three-phonon, four-phonon and isotope scattering, and wave-like tunnelling between branches, on forces from r²SCAN", "program": "Our DFT code, phono3py 4.13 and FourPhonon 1.3, with our own scripts for the force constants", "known_error": "In our test of r²SCAN near 300 K on 44 crystals that are bonded in three dimensions, it lay typically 13% above single crystals' measured values and 50% above polycrystals', and one in ten was off by a factor of 2."}, "notes": ["The conductivity is a mean over directions, for the perfect lattice as it is at 0 K, whether or not that survives to this temperature.", "The force constants were fitted to the forces in 70 randomly displaced supercells, with Born charges found by perturbation theory in our DFT code with r²SCAN.", "The strongest bonds set the cubic forces' share, which says little of a loosely held atom.", "The carriers' medians are weighted by the heat that each mode carries, and that of the free path needn't be the product of the other two. These medians follow whichever modes still carry the heat, so more scattering can raise them.", "Branches are counted from the lowest at each wavevector.", "The phonons' mesh has 325 wavevectors, and a listed mode's share of the heat is that of all its equivalent wavevectors together. The modes nearest Γ also stand for the longer waves that the mesh misses, so their shares, and those of the lowest frequencies, depend on the mesh.", "Tunnelling between branches is in the conductivity, and is left out of the shares of the heat and of the medians.", "The 4f levels of Dy, which scatter phonons and hold heat in a real crystal, are left out.", "An element's sites are numbered in the order in which the structure lists them.", "Wavevectors q are in the reciprocal axes of the conventional cell.", "Our tests of these vibrations against measurement had no crystal with a partly filled 4f shell in the core.", "The remaining notes are on the crystal's structure and ground state.", "A real form can lie above another if it is made at high pressure or temperature. DFT can also misrank two forms, as r²SCAN puts rutile above anatase, and hcp Co above bcc.", "Dy is calculated as trivalent, with its 4f electrons held in the core, so their moment and levels are left out. Its PAW file is pslibrary's, regenerated with an added f projector that was set by agreement with VASP."], "caution": "The crystal's structure or ground state is in some doubt; see the notes after the results.", "structure": {"cell": {"a": 10.617, "b": 3.862, "c": 10.468}, "sites": [["Dy", "4c", 0.0102, 0.25, 0.1866], ["Dy", "4c", 0.1918, 0.25, 0.5039], ["S", "4c", 0.1191, 0.25, 0.9444], ["S", "4c", 0.2727, 0.25, 0.1955], ["S", "4c", 0.4539, 0.25, 0.873]], "relaxed_in": "r²SCAN", "starting_structure": "a measured one from the Crystallography Open Database"}, "values": {"conductivity_W_per_m_K": 3.5, "conductivity_by_axis_W_per_m_K": {"a": 2.9, "b": 4.5, "c": 3.0}, "isotopically_pure_conductivity_W_per_m_K": 3.5, "conductivity_in_100_nm_grains_W_per_m_K": 2.5, "conductivity_by_axis_within_one_100_nm_grain_W_per_m_K": {"a": 2.1, "b": 3.3, "c": 2.0}, "frequency_below_which_heat_is_carried_in_100_nm_grains_cm-1": {"50%": 66, "90%": 131}, "percent_of_heat_by_the_lowest_three_branches_in_100_nm_grains": 41, "lattice_thermal_diffusivity_mm2_per_s": 1.9, "isochoric_heat_capacity_MJ_per_m3_K": 1.78, "heat_carriers": {"median_free_path_nm": 26, "median_speed_km_per_s": 2.3, "median_lifetime_ps": 11, "percent_of_heat_capacity_that_carries_half_the_heat": 1.2}, "frequency_below_which_heat_is_carried_cm-1": {"50%": 50, "90%": 116}, "percent_of_heat_by_frequency_cm-1": {"0 to 40": 37, "40 to 60": 20, "60 to 80": 17, "80 to 100": 10, "100 to 120": 7, "120 to 140": 4, "140 to 160": 2, "over 160": 4}, "percent_of_heat_by_branch": {"1": 18, "2": 16, "3": 20, "4": 3, "5": 5, "6": 6, "7 to 60": 32}, "modes_that_carry_the_most_heat": [{"branch": 3, "at": "q = (0, 1/13, 0)", "equivalent_wavevectors": 2, "frequency_cm-1": 33, "speed_km_per_s": 5.0, "lifetime_ps": 50, "percent_of_heat": 4.4}, {"branch": 3, "at": "q = (0, 0, 1/5)", "equivalent_wavevectors": 2, "frequency_cm-1": 26, "speed_km_per_s": 4.0, "lifetime_ps": 66, "percent_of_heat": 3.6}, {"branch": 3, "at": "q = (1/5, 1/13, 0)", "equivalent_wavevectors": 4, "frequency_cm-1": 43, "speed_km_per_s": 4.6, "lifetime_ps": 20, "percent_of_heat": 2.4}, {"branch": 3, "at": "q = (1/5, 0, 0)", "equivalent_wavevectors": 2, "frequency_cm-1": 31, "speed_km_per_s": 4.8, "lifetime_ps": 29, "percent_of_heat": 2.2}, {"branch": 3, "at": "q = (0, 1/13, 1/5)", "equivalent_wavevectors": 4, "frequency_cm-1": 44, "speed_km_per_s": 4.6, "lifetime_ps": 17, "percent_of_heat": 2.1}, {"branch": 1, "at": "q = (0, 1/13, 1/5)", "equivalent_wavevectors": 4, "frequency_cm-1": 23, "speed_km_per_s": 2.4, "lifetime_ps": 56, "percent_of_heat": 1.9}, {"branch": 1, "at": "q = (1/5, 1/13, 1/5)", "equivalent_wavevectors": 8, "frequency_cm-1": 26, "speed_km_per_s": 2.4, "lifetime_ps": 30, "percent_of_heat": 1.7}, {"branch": 2, "at": "q = (1/5, 1/13, 1/5)", "equivalent_wavevectors": 8, "frequency_cm-1": 32, "speed_km_per_s": 2.7, "lifetime_ps": 21, "percent_of_heat": 1.6}], "heat_capacity_weighted_anharmonic_linewidth_percent_of_frequency": 1.8, "cubic_forces_at_classical_thermal_displacements_percent_of_harmonic": 15, "four_phonon_percent_of_heat_carrying_phonons_scattering": 5, "tunnelling_percent_of_conductivity": 6}, "ground_state": {"method": "r²SCAN", "program": "our DFT code", "energy_above_hull_meV_per_atom": 7, "magnetic_order_without_4f_moments": "none"}, "notes_on_the_results": {"notes": ["The conductivity would be 5% higher without four-phonon scattering, and unchanged in the relaxation-time approximation.", "Our own correction for the longest sound waves, which phono3py's mesh samples poorly, gives 13% of the conductivity.", "The grains' walls are taken to scatter every phonon. The conductivity in grains includes 0.20 W/(m K) of tunnelling, which was calculated again with the walls' scattering added to the modes' widths. The values by axis within one grain include tunnelling.", "Tunnelling isn't calculated again for the mean values without four-phonon scattering and with one isotope of each element, but is held at 0.20 W/(m K).", "By the fitted force constants, the lowest optical mode at Γ is 49 cm⁻¹, with 89% of its kinetic energy on Dy (69% on Dy2 and 20% on Dy1) and 11% on S; and the lowest mode of the waves that double the cell, at q = (1/2, 0, 0), is 38 cm⁻¹, moving the atoms mostly along c, with 82% of its kinetic energy on Dy (47% on Dy2 and 34% on Dy1) and 18% on S. Under 40 cm⁻¹ the fit can be off by tens of cm⁻¹, and can hide a weak instability. A mode can be low because its atoms are heavy, so these shares needn't show which atom is held most loosely.", "A separate calculation of its harmonic spectrum, by frozen waves, found no imaginary mode at its own wavevectors.", "The remaining notes are on the crystal's structure and ground state.", "The crystal lies 7 meV per atom above another structure of this formula, one built by analogy with a form of Tm₂S₃, in space group Ia-3.", "At its size, the gap in r²SCAN is typically 20 to 40% too narrow, by our tests, and can be under half the real one."]}, "run_times": {"this_property": ["Drawing of randomly displaced supercells: 2 s on 4 vCPUs (AMD EPYC).", "Our DFT code, r²SCAN single point, 74 runs: from 13 s (60 atoms, 2×2×2 k-mesh) to 78 s (100 atoms, 18 k-points) on 16 vCPUs (AMD EPYC), summing to 28 min.", "Our DFT code, r²SCAN DFPT permittivity and Born charges with their ground state (20 atoms, 72 k-points, 504-point k-mesh for the field's response in a reduced basis): 4.3 min on 16 vCPUs (AMD EPYC).", "phono3py and FourPhonon, phonon Boltzmann transport with three-phonon scattering and randomly sampled four-phonon processes, after a fit of force constants to given forces (20 atoms, 325 three-phonon q-points): 3.4 min on 16 vCPUs (AMD EPYC).", "Together these used 9.7 vCPU-hours."]}}